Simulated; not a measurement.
{"formula": "Rb2PbBr3Cl", "space_group": "Immm", "property": "orbital make-up of the electronic states", "method": {"name": "r²SCAN+rVV10, with Löwdin's projections of the states", "program": "our DFT code", "known_error": "In our tests on 61 crystals, our DFT code and VASP agreed within 0.05 eV on a centre and 1 point on a share nine times in ten, but another choice of orbitals often changes a share by 10 to 60% of itself, and typically moves a centre by 0.1 eV, or by 0.3 for an early metal's d and 0.7 for a metal's p."}, "notes": ["Our DFT code projects the states on free atoms' orbitals, made orthogonal by Löwdin's method, and our own script averages over energy, so counts and shares are approximate.", "A shell's centre is the mean energy of the middle 80% of its filled states, over all its element's atoms, and its marks are the means around their 10% and 90% points. Its count includes its share of the bonds, so a formally empty shell has one too.", "Energies are from the valence-band top, and states are counted down to −17 eV. A shell may have gaps between its marks, so its centre is a mean and needn't be a level. Weight in a distant band can pull a mark far out, and the centre too.", "The shares of the highest filled and the lowest empty state are means over any states that are degenerate with them. Those within 0.3 eV can differ, since a flatter band nearby can outweigh that state.", "The rest of the states lies in shells that aren't named, such as most elements' outer s, or in no orbital, as between the atoms. Most metals' empty p shells aren't projected on, so their neighbours' counts and shares take in part of that weight.", "These states are calculated without spin–orbit coupling, which would split Br 4p, Pb 6p and Rb 4p.", "The remaining notes are on the crystal's structure and ground state.", "Without spin–orbit coupling, the gap in r²SCAN+rVV10 of a halide of Tl or Pb is typically about 10% too narrow.", "With spin–orbit coupling a gap in r²SCAN+rVV10 is usually too narrow, so it needn't be nearer the real one than the gap without."], "structure": {"cell": {"a": 5.575, "b": 5.806, "c": 17.315}, "sites": [["Rb", "4i", 0, 0, 0.3638], ["Pb", "2a", 0, 0, 0], ["Br", "2d", 0.5, 0, 0.5], ["Br", "4i", 0, 0, 0.1719], ["Cl", "2b", 0, 0.5, 0.5]], "relaxed_in": "r²SCAN+rVV10", "starting_structure": "a calculated one from the Alexandria database"}, "values": {"filled_shells": {"Rb 4p": {"electrons_per_atom": 6.0, "centre_eV": -10.65, "lower_mark_eV": -10.7, "upper_mark_eV": -10.6}, "Pb 6s": {"electrons_per_atom": 1.9, "centre_eV": -6.7, "lower_mark_eV": -9.3, "upper_mark_eV": -0.8}, "Pb 6p": {"electrons_per_atom": 1.4, "centre_eV": null, "lower_mark_eV": null, "upper_mark_eV": -2.2}, "Br 4p": {"electrons_per_atom": 5.6, "centre_eV": -2.01, "lower_mark_eV": -3.4, "upper_mark_eV": -1.3}, "Cl 3p": {"electrons_per_atom": 5.6, "centre_eV": -2.98, "lower_mark_eV": -4.5, "upper_mark_eV": -2.0}}, "shares_within_0.3_eV_of_the_valence_band_top_percent": {"Br 4p": 49, "Pb 6s": 29, "Cl 3p": 18, "Pb 6p": 3, "the rest": 2}, "shares_within_0.3_eV_of_the_conduction_band_bottom_percent": {"Pb 6p": 79, "Br 4p": 5, "Cl 3p": 1, "the rest": 15}, "shares_of_the_highest_filled_state_percent": {"Br 4p": 47, "Pb 6s": 31, "Cl 3p": 21, "the rest": 1}, "shares_of_the_lowest_empty_state_percent": {"Pb 6p": 80, "Br 4p": 3, "the rest": 16}}, "ground_state": {"method": "r²SCAN+rVV10", "program": "our DFT code", "energy_above_hull_meV_per_atom": 68, "magnetic_order": "none"}, "notes_on_the_results": {"notes": ["Part of Pb 6p lies far down, among the s bands, which pull its lower mark down to −14.9 eV, and can pull its centre too, which comes out at −5.21 eV, so neither is given as a value.", "The highest energy at which Rb 4p holds most of the states is −10.60 eV, and the next band begins 2.00 eV above that."]}, "run_times": {"this_property": ["Our DFT code, r²SCAN+rVV10 single point with density of states (7 atoms, 5×5×5 k-mesh, 11×11×11 k-mesh for the density of states): 25 s on 16 vCPUs (Intel Xeon)."]}}